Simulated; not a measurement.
{"formula": "Sc3SbSe2", "space_group": "C2/c", "property": "surface energy and work function", "of": {"face": "(1 3 1)", "termination": "Sc3SbSe2, with Sc3SbSe2 at 2.81 Å beneath it as cut"}, "method": {"name": "r²SCAN on a slab", "program": "dft", "known_error": "In our r²SCAN tests, work functions were 0.2 eV too low on average and up to 0.7 (37 faces of 16 crystals), and five elements' mean surface energies within 21% of measurement; compounds' are untested."}, "notes": ["The surface stress is rough: in our test on one face of a metal, it went from 0.8 to 1.9 N/m with the mesh and the thickness.", "The cut breaks 8.5 Sc–Se (2.74 to 2.80 Å) and 4.2 Sc–Sb (2.84 to 2.87 Å) bonds per nm², for the two new faces together.", "The slab is bare and stoichiometric. A learned potential (PET-OMat) chose its cut and starting positions, from which r²SCAN relaxed it. A reconstruction may have been missed, and no other thickness was tried.", "The values leave out spin–orbit coupling."], "values": {"surface_energy_J_per_m2": 0.47, "work_function_eV": 3.38, "tensile_surface_stress_averaged_over_directions_N_per_m": 1.9, "outer_atoms_move_out_from_slab_middle_A": {"Sc": {"least": -0.31, "greatest": -0.17}, "Se": 0.07, "Sb": 0.42}}, "structure": {"cell": {"a": 6.871, "b": 11.901, "c": 6.866, "beta": 109.44}, "sites": [["Sc", "4c", 0.25, 0.25, 0], ["Sc", "8f", 0.2337, 0.0888, 0.4966], ["Sb", "4e", 0, 0.5791, 0.25], ["Se", "4e", 0, 0.2537, 0.25], ["Se", "4e", 0, 0.9161, 0.25]], "relaxed_in": "r²SCAN", "starting_structure": "a calculated one from the Alexandria database", "slab": {"atoms": 48, "thickness_A": 11.2, "surface_cell": {"a": 8.87, "b": 11.21, "gamma": 71.6}}}, "ground_state": {"method": "r²SCAN", "program": "dft", "energy_above_hull_meV_per_atom": 42, "magnetic_order": "none"}, "run_times": {"this_property": ["The learned potential PET-OMat, first guess at the structure, which DFT may not use (12 atoms): 8 s on 4 vCPUs (AMD EPYC).", "The learned potential PET-OMat, screening and relaxations of candidate slabs, 3 runs (at most 112 atoms): from 38 s (1 face) to 4.5 min (17 faces) on 16 vCPUs (AMD EPYC), summing to 5.9 min.", "r²SCAN relaxation in a fixed cell, 2 runs (cell with vacuum): 2.0 min (48 atoms, 20 k-points, 6 steps) and 2.8 min (72 atoms, 16 k-points, 4 steps) on 16 vCPUs (AMD EPYC).", "r²SCAN relaxation in a fixed cell (48 atoms, 20 k-points, cell with vacuum, 4 steps): 5 s on one H100 GPU.", "r²SCAN single point, 3 runs: from 63 s (48 atoms, 35 k-points, cell with vacuum) to 2.3 min (72 atoms, 25 k-points, cell with vacuum) on 16 vCPUs (AMD EPYC), summing to 4.6 min.", "r²SCAN single point, 3 runs: from 4 s to 5 s (both of those: 12 atoms, 840 k-points) on one H100 GPU, summing to 13 s.", "Together these used 4.1 vCPU-hours and 18 s of an H100.", "These runs were for 3 cuts of its faces together."]}}